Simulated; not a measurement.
{"formula": "SrRuF6", "space_group": "P-1", "property": "band gap and magnetic moments under pressure", "method": {"name": "r²SCAN, from cells of slightly less and more volume with the shape and atoms relaxed, at 0 K", "program": "dft", "known_error": "In our tests of r²SCAN on nine mostly stiff crystals without moments, the gap's dE/d ln V was on average 1.0 eV from the measured one and its dE/dP 7 meV per GPa, though a soft crystal's error per GPa can be many times that, and those tests say nothing of a magnet's slopes."}, "notes": ["The remaining notes are on the crystal's structure and ground state.", "r²SCAN can choose the wrong magnetic order, or give one to a crystal that really has none."], "caution": "Some of these results are doubtful; see the notes after them.", "values": {"gap_slope_with_pressure_meV_per_GPa": -8.2, "gap_slope_with_log_volume_eV": 0.42, "least_direct_gap_slope_with_log_volume_eV": 0.13, "log_moment_slope_with_log_volume": 0.01, "hydrostatic_bulk_modulus_GPa": 51.0}, "structure": {"cell": {"a": 4.637, "b": 4.672, "c": 4.894, "alpha": 97.51, "beta": 97.85, "gamma": 98.33}, "sites": [["Sr", "1a", 0, 0, 0], ["Ru", "1h", 0.5, 0.5, 0.5], ["F", "2i", 0.1634, 0.2628, 0.573], ["F", "2i", 0.2541, 0.5612, 0.1649], ["F", "2i", 0.4369, 0.8401, 0.7456]], "relaxed_in": "r²SCAN", "starting_structure": "a calculated one, made by putting other elements into a structure from the Materials Project or the Crystallography Open Database and relaxing it with the learned potential PET-OMat"}, "ground_state": {"method": "r²SCAN", "program": "dft", "energy_above_hull_meV_per_atom": 0, "band_gap_eV": 0.7, "magnetic_order": "antiferromagnetic", "kind_of_order_is_decided_in_this_method": false}, "notes_on_the_results": {"notes": ["With 2% less and more volume (steps of 0.02 in ln V), and the shape and atoms relaxed, in the same magnetic order, the pressure changes by +1.08 and −0.96 GPa, which is a bulk modulus of 51.0 GPa. Each 1% of volume changes a by 0.35%, b by 0.29% and c by 0.39%, and the angles too.", "The r²SCAN gap changes by −9 meV when squeezed and by +8 meV when stretched, so dE/d ln V is 0.42 eV and dE/dP is −8.2 meV per GPa.", "The least direct gap changes by −2 meV when squeezed and by +3 meV when stretched, so its dE/d ln V is 0.13 eV and its dE/dP is −2.5 meV per GPa.", "The integral of the spin density's size, which is 0.26 μB per atom, changes by −0.02% when squeezed and by +0.02% when stretched, so d ln m/d ln V is 0.01.", "A slope of under 1 eV in the volume is within the method's error, so even its sign is unsure.", "The remaining notes are on the crystal's structure and ground state.", "The crystal's relaxation began in space group R-3 with 8 atoms in the primitive cell, and didn't keep that symmetry.", "The magnetic order is undecided, since the lowest states are too close to rank with confidence.", "Without a U, the gap in r²SCAN of a compound with moments on an open d shell can be several times too narrow.", "The ground state leaves out spin–orbit coupling, which is strong on Ru, and can change or remove the moments, and with them the order and any gap."]}, "run_times": {"this_property": ["r²SCAN relaxation in a fixed cell, 11 runs (16 atoms, 216 k-points, spin-polarised): from 29 s (1 step) to 70 s (5 steps) on 16 vCPUs (AMD EPYC), summing to 9.7 min.", "r²SCAN single point with band energies, 3 runs (16 atoms, 216 k-points, spin-polarised): from 27 s (bands at 54 k-points) to 30 s (bands at 105 k-points) on 16 vCPUs (AMD EPYC), summing to 85 s.", "Together these used 3.0 vCPU-hours."]}}